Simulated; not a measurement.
{"material": "amorphous La₀.₇Ga₀.₃O₁.₅ on GaN", "family": "amorphous insulators on GaN and silicon carbide", "design": {"channel": "GaN", "host": "La", "guest": "Ga", "share": 0.3, "nitrogen": 0}, "what": "one periodic stack of amorphous La₀.₇Ga₀.₃O₁.₅ and GaN(0001), with two interfaces", "formula": "Ga132La28H18N120O69", "method": "Quenched from the melt with the learned potential PET-MAD, and partly relaxed in r²SCAN with the channel's inner planes held. The barriers use this stack's line-up, HSE06 edges for the channel, and dielectric-dependent PBE0 edges for the vibrating glass. The channel is two mirrored halves, whose backs are capped with hydrogen and face each other across a gap.", "check_against_measurements": {"summary": "Barriers for holes were compared with 18 photoemission values from three groups, mostly of simple oxides on GaN. A change of insulator within one group's values was 0.63 eV off, against 1.03 eV for predicting no change, but among the metal oxides alone it was hardly better than predicting no change. Barriers for electrons failed the same check (1.6 eV off, no better than no change), and oxynitrides, the interface's own dipole and the other properties are unchecked.", "properties": {"barrier for holes": {"bar": "missed, with an error in a change of 0.63 eV, where 0.5 was allowed and predicting no change gives 1.03", "least_change_taken_as_resolved": "0.65 eV"}}, "failed": {"barrier for electrons": "an error in a change of 1.63 eV, against a bar of 0.50 and 1.60 for predicting no change"}}, "known_limit": "Against 12 measured cases on GaN and SiC, ten of this method's conduction edges were within about 0.8 eV, as often high as low. MgO's was about 3 eV too low, and that of an oxide of Al and Ti 1.5 eV too high. So a change in the barrier for electrons between insulators was no better than predicting none.", "caveats": ["By our own rule, a cell is partly crystallised if its cations' strongest Bragg peak is over half a perfect crystal's. Glassy ones have 0.15 to 0.4 of it, and some lie between.", "The hybrid's gaps of these glasses can miss those of real films by about 2 eV either way. Silica's is 9.9 eV against a measured 8.9 (Afanas'ev and Stesmans, 2000), and MgO's barriers on GaN are 2.3 eV for holes and 0.1 for electrons, against a measured 1.2 and 2.8 (Supardan and colleagues, 2019)."], "against_photoemission": "This very pair wasn't compared. In the check's La₂O₃ on GaN, the barrier for holes is 0.97 eV below one group's measured value. This design may miss by another amount.", "quench_ps": 13.8, "partly_crystallised": false, "strongest_bragg_peak_of_the_cations": 0.328, "barriers_ev": {"electrons": 1.697, "holes": 0.455}, "r2scan_gap_at_one_k_point_ev": 2.33, "largest_force_left_ev_angstrom": 0.085, "structure_from_learned_potential": {"lattice_angstrom": [[9.567, 5.524, 0.0], [-9.567, 5.524, 0.0], [0.0, 0.0, 46.672]], "sites_fractional": [["Ga", 0.9989, 0.497, 0.5926], ["Ga", 0.1646, 0.8343, 0.599], ["Ga", 0.9984, 0.9983, 0.6022], ["Ga", 0.1755, 0.334, 0.6016], ["Ga", 0.3215, 0.6621, 0.6013], ["Ga", 0.3317, 0.1614, 0.5999], ["Ga", 0.5037, 0.5096, 0.6007], ["Ga", 0.6677, 0.8338, 0.6016], ["Ga", 0.5024, 0.9965, 0.5999], ["Ga", 0.6618, 0.3323, 0.6034], ["Ga", 0.8407, 0.6647, 0.6034], ["Ga", 0.8357, 0.1661, 0.6006], ["N", 0.1614, 0.6668, 0.5854], ["N", 0.336, 0.9978, 0.5863], ["N", 0.1653, 0.163, 0.5874], ["N", 0.333, 0.5021, 0.5871], ["N", 0.496, 0.8261, 0.5878], ["N", 0.4976, 0.3355, 0.5883], ["N", 0.6759, 0.6697, 0.5882], ["N", 0.8331, 0.9997, 0.5871], ["N", 0.6685, 0.1687, 0.5885], ["N", 0.8299, 0.4951, 0.5877], ["N", 0.998, 0.8336, 0.5874], ["N", 0.0055, 0.3326, 0.5875], ["Ga", 0.1682, 0.6685, 0.5438], ["Ga", 0.334, 0.0001, 0.5449], ["Ga", 0.1661, 0.1655, 0.5456], ["Ga", 0.3333, 0.5002, 0.5455], ["Ga", 0.4998, 0.8321, 0.5457], ["Ga", 0.4996, 0.3338, 0.546], ["Ga", 0.6683, 0.6675, 0.546], ["Ga", 0.8334, 0.9992, 0.5456], ["Ga", 0.6669, 0.1674, 0.5459], ["Ga", 0.8304, 0.4997, 0.5449], ["Ga", 0.999, 0.8336, 0.5456], ["Ga", 0.001, 0.3311, 0.5446], ["N", 0.0, 0.5, 0.5318], ["N", 0.1667, 0.8333, 0.5318], ["N", 0.0, 0.0, 0.5318], ["N", 0.1667, 0.3333, 0.5318], ["N", 0.3333, 0.6667, 0.5318], ["N", 0.3333, 0.1667, 0.5318], ["N", 0.5, 0.5, 0.5318], ["N", 0.6667, 0.8333, 0.5318], ["N", 0.5, 0.0, 0.5318], ["N", 0.6667, 0.3333, 0.5318], ["N", 0.8333, 0.6667, 0.5318], ["N", 0.8333, 0.1667, 0.5318], ["Ga", 0.0, 0.5, 0.4899], ["Ga", 0.1667, 0.8333, 0.4899], ["Ga", 0.0, 0.0, 0.4899], ["Ga", 0.1667, 0.3333, 0.4899], ["Ga", 0.3333, 0.6667, 0.4899], ["Ga", 0.3333, 0.1667, 0.4899], ["Ga", 0.5, 0.5, 0.4899], ["Ga", 0.6667, 0.8333, 0.4899], ["Ga", 0.5, 0.0, 0.4899], ["Ga", 0.6667, 0.3333, 0.4899], ["Ga", 0.8333, 0.6667, 0.4899], ["Ga", 0.8333, 0.1667, 0.4899], ["N", 0.1667, 0.6667, 0.4762], ["N", 0.3333, 1.0, 0.4762], ["N", 0.1667, 0.1667, 0.4762], ["N", 0.3333, 0.5, 0.4762], ["N", 0.5, 0.8333, 0.4762], ["N", 0.5, 0.3333, 0.4762], ["N", 0.6667, 0.6667, 0.4762], ["N", 0.8333, 1.0, 0.4762], ["N", 0.6667, 0.1667, 0.4762], ["N", 0.8333, 0.5, 0.4762], ["N", 0.0, 0.8333, 0.4762], ["N", 1.0, 0.3333, 0.4762], ["Ga", 0.1667, 0.6667, 0.4342], ["Ga", 0.3333, 1.0, 0.4342], ["Ga", 0.1667, 0.1667, 0.4342], ["Ga", 0.3333, 0.5, 0.4342], ["Ga", 0.5, 0.8333, 0.4342], ["Ga", 0.5, 0.3333, 0.4342], ["Ga", 0.6667, 0.6667, 0.4342], ["Ga", 0.8333, 1.0, 0.4342], ["Ga", 0.6667, 0.1667, 0.4342], ["Ga", 0.8333, 0.5, 0.4342], ["Ga", 0.0, 0.8333, 0.4342], ["Ga", 1.0, 0.3333, 0.4342], ["N", 0.0, 0.5, 0.4205], ["N", 0.1667, 0.8333, 0.4205], ["N", 0.0, 0.0, 0.4205], ["N", 0.1667, 0.3333, 0.4205], ["N", 0.3333, 0.6667, 0.4205], ["N", 0.3333, 0.1667, 0.4205], ["N", 0.5, 0.5, 0.4205], ["N", 0.6667, 0.8333, 0.4205], ["N", 0.5, 0.0, 0.4205], ["N", 0.6667, 0.3333, 0.4205], ["N", 0.8333, 0.6667, 0.4205], ["N", 0.8333, 0.1667, 0.4205], ["Ga", 0.0, 0.5, 0.3786], ["Ga", 0.1667, 0.8333, 0.3786], ["Ga", 0.0, 0.0, 0.3786], ["Ga", 0.1667, 0.3333, 0.3786], ["Ga", 0.3333, 0.6667, 0.3786], ["Ga", 0.3333, 0.1667, 0.3786], ["Ga", 0.5, 0.5, 0.3786], ["Ga", 0.6667, 0.8333, 0.3786], ["Ga", 0.5, 0.0, 0.3786], ["Ga", 0.6667, 0.3333, 0.3786], ["Ga", 0.8333, 0.6667, 0.3786], ["Ga", 0.8333, 0.1667, 0.3786], ["N", 0.1667, 0.6667, 0.3649], ["N", 0.3333, 1.0, 0.3649], ["N", 0.1667, 0.1667, 0.3649], ["N", 0.3333, 0.5, 0.3649], ["N", 0.5, 0.8333, 0.3649], ["N", 0.5, 0.3333, 0.3649], ["N", 0.6667, 0.6667, 0.3649], ["N", 0.8333, 1.0, 0.3649], ["N", 0.6667, 0.1667, 0.3649], ["N", 0.8333, 0.5, 0.3649], ["N", 0.0, 0.8333, 0.3649], ["N", 1.0, 0.3333, 0.3649], ["H", 0.3333, 1.0, 0.343], ["H", 0.1667, 0.1667, 0.343], ["H", 0.3333, 0.5, 0.343], ["H", 0.5, 0.8333, 0.343], ["H", 0.6667, 0.6667, 0.343], ["H", 0.6667, 0.1667, 0.343], ["H", 0.8333, 0.5, 0.343], ["H", 0.0, 0.8333, 0.343], ["H", 1.0, 0.3333, 0.343], ["Ga", 0.9932, 0.4857, 0.9984], ["Ga", 0.1686, 0.8325, 0.001], ["Ga", 0.0056, 0.9989, 0.9979], ["Ga", 0.1732, 0.3308, 0.9996], ["Ga", 0.3291, 0.6625, 0.0006], ["Ga", 0.3366, 0.1647, 0.003], ["Ga", 0.5048, 0.4956, 0.9989], ["Ga", 0.6682, 0.8309, 0.0082], ["Ga", 0.5049, 0.0016, 0.0012], ["Ga", 0.6694, 0.3301, 0.0006], ["Ga", 0.846, 0.6638, 0.9989], ["Ga", 0.8309, 0.1589, 0.9989], ["N", 0.1599, 0.6583, 0.013], ["N", 0.3366, 0.9964, 0.0149], ["N", 0.1679, 0.1634, 0.0142], ["N", 0.3402, 0.5013, 0.013], ["N", 0.4991, 0.8292, 0.0142], ["N", 0.5054, 0.3337, 0.0146], ["N", 0.673, 0.6641, 0.012], ["N", 0.8373, 0.9963, 0.014], ["N", 0.67, 0.1655, 0.0143], ["N", 0.8342, 0.4947, 0.0139], ["N", 0.0038, 0.8342, 0.0139], ["N", 0.0013, 0.3253, 0.0129], ["Ga", 0.1646, 0.6651, 0.0553], ["Ga", 0.3334, 0.9993, 0.0564], ["Ga", 0.1662, 0.1662, 0.0557], ["Ga", 0.3341, 0.4998, 0.0553], ["Ga", 0.498, 0.8329, 0.0568], ["Ga", 0.5012, 0.3336, 0.0561], ["Ga", 0.6676, 0.6639, 0.056], ["Ga", 0.8366, 0.0022, 0.0563], ["Ga", 0.6676, 0.167, 0.0559], ["Ga", 0.8339, 0.4993, 0.0556], ["Ga", 0.0006, 0.8342, 0.0555], ["Ga", 0.0004, 0.3327, 0.055], ["N", 0.0, 0.5, 0.0694], ["N", 0.1667, 0.8333, 0.0694], ["N", 0.0, 0.0, 0.0694], ["N", 0.1667, 0.3333, 0.0694], ["N", 0.3333, 0.6667, 0.0694], ["N", 0.3333, 0.1667, 0.0694], ["N", 0.5, 0.5, 0.0694], ["N", 0.6667, 0.8333, 0.0694], ["N", 0.5, 0.0, 0.0694], ["N", 0.6667, 0.3333, 0.0694], ["N", 0.8333, 0.6667, 0.0694], ["N", 0.8333, 0.1667, 0.0694], ["Ga", 0.0, 0.5, 0.1113], ["Ga", 0.1667, 0.8333, 0.1113], ["Ga", 0.0, 0.0, 0.1113], ["Ga", 0.1667, 0.3333, 0.1113], ["Ga", 0.3333, 0.6667, 0.1113], ["Ga", 0.3333, 0.1667, 0.1113], ["Ga", 0.5, 0.5, 0.1113], ["Ga", 0.6667, 0.8333, 0.1113], ["Ga", 0.5, 0.0, 0.1113], ["Ga", 0.6667, 0.3333, 0.1113], ["Ga", 0.8333, 0.6667, 0.1113], ["Ga", 0.8333, 0.1667, 0.1113], ["N", 0.1667, 0.6667, 0.125], ["N", 0.3333, 1.0, 0.125], ["N", 0.1667, 0.1667, 0.125], ["N", 0.3333, 0.5, 0.125], ["N", 0.5, 0.8333, 0.125], ["N", 0.5, 0.3333, 0.125], ["N", 0.6667, 0.6667, 0.125], ["N", 0.8333, 1.0, 0.125], ["N", 0.6667, 0.1667, 0.125], ["N", 0.8333, 0.5, 0.125], ["N", 0.0, 0.8333, 0.125], ["N", 1.0, 0.3333, 0.125], ["Ga", 0.1667, 0.6667, 0.1669], ["Ga", 0.3333, 1.0, 0.1669], ["Ga", 0.1667, 0.1667, 0.1669], ["Ga", 0.3333, 0.5, 0.1669], ["Ga", 0.5, 0.8333, 0.1669], ["Ga", 0.5, 0.3333, 0.1669], ["Ga", 0.6667, 0.6667, 0.1669], ["Ga", 0.8333, 1.0, 0.1669], ["Ga", 0.6667, 0.1667, 0.1669], ["Ga", 0.8333, 0.5, 0.1669], ["Ga", 0.0, 0.8333, 0.1669], ["Ga", 1.0, 0.3333, 0.1669], ["N", 0.0, 0.5, 0.1807], ["N", 0.1667, 0.8333, 0.1807], ["N", 0.0, 0.0, 0.1807], ["N", 0.1667, 0.3333, 0.1807], ["N", 0.3333, 0.6667, 0.1807], ["N", 0.3333, 0.1667, 0.1807], ["N", 0.5, 0.5, 0.1807], ["N", 0.6667, 0.8333, 0.1807], ["N", 0.5, 0.0, 0.1807], ["N", 0.6667, 0.3333, 0.1807], ["N", 0.8333, 0.6667, 0.1807], ["N", 0.8333, 0.1667, 0.1807], ["Ga", 0.0, 0.5, 0.2226], ["Ga", 0.1667, 0.8333, 0.2226], ["Ga", 0.0, 0.0, 0.2226], ["Ga", 0.1667, 0.3333, 0.2226], ["Ga", 0.3333, 0.6667, 0.2226], ["Ga", 0.3333, 0.1667, 0.2226], ["Ga", 0.5, 0.5, 0.2226], ["Ga", 0.6667, 0.8333, 0.2226], ["Ga", 0.5, 0.0, 0.2226], ["Ga", 0.6667, 0.3333, 0.2226], ["Ga", 0.8333, 0.6667, 0.2226], ["Ga", 0.8333, 0.1667, 0.2226], ["N", 0.1667, 0.6667, 0.2363], ["N", 0.3333, 1.0, 0.2363], ["N", 0.1667, 0.1667, 0.2363], ["N", 0.3333, 0.5, 0.2363], ["N", 0.5, 0.8333, 0.2363], ["N", 0.5, 0.3333, 0.2363], ["N", 0.6667, 0.6667, 0.2363], ["N", 0.8333, 1.0, 0.2363], ["N", 0.6667, 0.1667, 0.2363], ["N", 0.8333, 0.5, 0.2363], ["N", 0.0, 0.8333, 0.2363], ["N", 1.0, 0.3333, 0.2363], ["H", 0.3333, 1.0, 0.2582], ["H", 0.1667, 0.1667, 0.2582], ["H", 0.3333, 0.5, 0.2582], ["H", 0.5, 0.8333, 0.2582], ["H", 0.6667, 0.6667, 0.2582], ["H", 0.6667, 0.1667, 0.2582], ["H", 0.8333, 0.5, 0.2582], ["H", 0.0, 0.8333, 0.2582], ["H", 1.0, 0.3333, 0.2582], ["O", 0.5466, 0.5765, 0.7644], ["La", 0.3553, 0.5689, 0.7941], ["O", 0.9848, 0.0013, 0.6424], ["La", 0.6836, 0.075, 0.6736], ["O", 0.4197, 0.5164, 0.6995], ["La", 0.0969, 0.142, 0.7377], ["O", 0.1981, 0.341, 0.961], ["O", 0.1124, 0.7725, 0.8459], ["O", 0.7567, 0.7253, 0.8846], ["O", 0.6609, 0.3201, 0.9596], ["O", 0.9021, 0.9057, 0.7127], ["O", 0.3252, 0.9252, 0.6895], ["La", 0.5276, 0.1, 0.789], ["O", 0.8719, 0.8389, 0.8302], ["O", 0.3291, 0.2011, 0.7117], ["O", 0.1847, 0.0822, 0.8371], ["La", 0.7072, 0.5957, 0.8006], ["La", 0.8116, 0.7951, 0.669], ["O", 0.1431, 0.5803, 0.7859], ["O", 0.5875, 0.2106, 0.6954], ["O", 0.3593, 0.174, 0.9644], ["La", 0.8903, 0.3974, 0.7814], ["O", 0.889, 0.406, 0.6804], ["O", 0.9361, 0.6265, 0.8029], ["O", 0.6543, 0.3659, 0.7728], ["La", 0.9793, 0.9842, 0.8725], ["O", 0.5656, 0.7562, 0.9211], ["O", 0.9609, 0.4416, 0.9588], ["Ga", 0.1034, 0.6264, 0.8227], ["O", 0.4324, 0.0243, 0.7448], ["O", 0.2782, 0.6449, 0.84], ["O", 0.666, 0.5065, 0.6947], ["O", 0.638, 0.3394, 0.642], ["La", 0.6449, 0.8112, 0.744], ["Ga", 0.9588, 0.8069, 0.7356], ["La", 0.4133, 0.3439, 0.6651], ["O", 0.0238, 0.8315, 0.9059], ["O", 0.5121, 0.9876, 0.9621], ["La", 0.5263, 0.4044, 0.7363], ["O", 0.3412, 0.8728, 0.9089], ["Ga", 0.7158, 0.3895, 0.6779], ["La", 0.8024, 0.782, 0.9326], ["O", 0.3846, 0.6899, 0.7451], ["O", 0.8063, 0.1217, 0.9608], ["O", 0.753, 0.1998, 0.8111], ["O", 0.8613, 0.1765, 0.6398], ["La", 0.0699, 0.8905, 0.8027], ["O", 0.8328, 0.7666, 0.765], ["La", 0.2085, 0.0416, 0.9289], ["La", 0.1452, 0.4164, 0.8641], ["La", 0.0745, 0.6537, 0.6712], ["O", 0.1545, 0.1806, 0.898], ["O", 0.6288, 0.8723, 0.6968], ["La", 0.7643, 0.9818, 0.816], ["O", 0.5007, 0.5442, 0.6393], ["O", 0.0203, 0.0944, 0.7868], ["O", 0.1387, 0.4811, 0.9098], ["Ga", 0.5045, 0.3195, 0.9451], ["O", 0.9226, 0.2978, 0.742], ["O", 0.0121, 0.0034, 0.9586], ["O", 0.4902, 0.1337, 0.8435], ["O", 0.3845, 0.4858, 0.8808], ["Ga", 0.4087, 0.0882, 0.7111], ["O", 0.268, 0.3649, 0.8235], ["O", 0.6589, 0.4416, 0.8464], ["O", 0.1879, 0.3143, 0.6409], ["O", 0.3121, 0.6749, 0.9608], ["La", 0.0631, 0.6492, 0.929], ["O", 0.6079, 0.9483, 0.8599], ["Ga", 0.1178, 0.1891, 0.8187], ["O", 0.2595, 0.3745, 0.7506], ["O", 0.8839, 0.666, 0.9609], ["Ga", 0.8036, 0.3657, 0.9338], ["Ga", 0.9877, 0.36, 0.7067], ["O", 0.4568, 0.2562, 0.9086], ["La", 0.8766, 0.6312, 0.8644], ["O", 0.1696, 0.8386, 0.6381], ["Ga", 0.3327, 0.9804, 0.6521], ["La", 0.5577, 0.7099, 0.8678], ["La", 0.4032, 0.2905, 0.8623], ["Ga", 0.353, 0.8486, 0.9475], ["O", 0.0232, 0.7041, 0.7171], ["O", 0.6301, 0.9512, 0.7774], ["O", 0.969, 0.461, 0.8428], ["La", 0.7284, 0.266, 0.8567], ["O", 0.128, 0.9438, 0.7523], ["O", 0.0007, 0.2055, 0.6929], ["O", 0.3302, 0.1361, 0.6395], ["O", 0.1593, 0.5275, 0.7045], ["La", 0.4493, 0.694, 0.6666], ["Ga", 0.0198, 0.1767, 0.6548], ["La", 0.3583, 0.5269, 0.9307], ["O", 0.4957, 0.9857, 0.6399], ["O", 0.6667, 0.8457, 0.641], ["La", 0.6434, 0.9995, 0.9196], ["O", 0.5238, 0.4874, 0.9589], ["O", 0.7924, 0.237, 0.9069], ["La", 0.2429, 0.7933, 0.7507], ["O", 0.8488, 0.9993, 0.9094], ["O", 0.8783, 0.6614, 0.6423], ["O", 0.1949, 0.8504, 0.9613], ["O", 0.308, 0.8958, 0.7988], ["Ga", 0.2969, 0.5184, 0.726], ["O", 0.8465, 0.5061, 0.9069], ["La", 0.3553, 0.8939, 0.8543], ["O", 0.5753, 0.7004, 0.8182], ["O", 0.9759, 0.17, 0.8442], ["O", 0.2619, 0.6413, 0.6392], ["La", 0.0027, 0.2237, 0.9324]]}, "structure_after_r2scan": {"lattice_angstrom": [[9.567, 5.524, 0.0], [-9.567, 5.524, 0.0], [0.0, 0.0, 46.672]], "sites_fractional": [["Ga", 0.999, 0.4985, 0.5938], ["Ga", 0.1622, 0.8344, 0.5991], ["Ga", 0.9959, 0.9983, 0.6027], ["Ga", 0.1726, 0.3342, 0.6016], ["Ga", 0.3175, 0.6615, 0.6012], ["Ga", 0.3302, 0.1631, 0.6003], ["Ga", 0.5018, 0.5117, 0.6011], ["Ga", 0.6651, 0.8354, 0.6019], ["Ga", 0.4983, 0.9958, 0.6006], ["Ga", 0.6597, 0.3333, 0.6035], ["Ga", 0.8385, 0.6654, 0.6037], ["Ga", 0.834, 0.1673, 0.6004], ["N", 0.1596, 0.6682, 0.5849], ["N", 0.334, 0.999, 0.5864], ["N", 0.1631, 0.163, 0.5874], ["N", 0.3307, 0.5021, 0.5869], ["N", 0.493, 0.8266, 0.5878], ["N", 0.4958, 0.3372, 0.5882], ["N", 0.6742, 0.6714, 0.5882], ["N", 0.8315, 0.0005, 0.5871], ["N", 0.6652, 0.1681, 0.5886], ["N", 0.8293, 0.496, 0.5879], ["N", 0.9959, 0.8343, 0.5873], ["N", 0.0038, 0.3337, 0.5871], ["Ga", 0.1677, 0.6684, 0.5438], ["Ga", 0.3339, 0.0003, 0.5452], ["Ga", 0.1658, 0.1654, 0.5459], ["Ga", 0.3331, 0.5001, 0.5456], ["Ga", 0.4994, 0.8323, 0.546], ["Ga", 0.4992, 0.3341, 0.5462], ["Ga", 0.6683, 0.6678, 0.5463], ["Ga", 0.8333, 0.9993, 0.5458], ["Ga", 0.6662, 0.1671, 0.5462], ["Ga", 0.8307, 0.4998, 0.5453], ["Ga", 0.9986, 0.8338, 0.5459], ["Ga", 0.001, 0.3318, 0.5448], ["N", 0.0, 0.5, 0.5318], ["N", 0.1667, 0.8333, 0.5318], ["N", 0.0, 0.0, 0.5318], ["N", 0.1667, 0.3333, 0.5318], ["N", 0.3333, 0.6667, 0.5318], ["N", 0.3333, 0.1667, 0.5318], ["N", 0.5, 0.5, 0.5318], ["N", 0.6667, 0.8333, 0.5318], ["N", 0.5, 0.0, 0.5318], ["N", 0.6667, 0.3333, 0.5318], ["N", 0.8333, 0.6667, 0.5318], ["N", 0.8333, 0.1667, 0.5318], ["Ga", 0.0, 0.5, 0.4899], ["Ga", 0.1667, 0.8333, 0.4899], ["Ga", 0.0, 0.0, 0.4899], ["Ga", 0.1667, 0.3333, 0.4899], ["Ga", 0.3333, 0.6667, 0.4899], ["Ga", 0.3333, 0.1667, 0.4899], ["Ga", 0.5, 0.5, 0.4899], ["Ga", 0.6667, 0.8333, 0.4899], ["Ga", 0.5, 0.0, 0.4899], ["Ga", 0.6667, 0.3333, 0.4899], ["Ga", 0.8333, 0.6667, 0.4899], ["Ga", 0.8333, 0.1667, 0.4899], ["N", 0.1667, 0.6667, 0.4762], ["N", 0.3333, 1.0, 0.4762], ["N", 0.1667, 0.1667, 0.4762], ["N", 0.3333, 0.5, 0.4762], ["N", 0.5, 0.8333, 0.4762], ["N", 0.5, 0.3333, 0.4762], ["N", 0.6667, 0.6667, 0.4762], ["N", 0.8333, 1.0, 0.4762], ["N", 0.6667, 0.1667, 0.4762], ["N", 0.8333, 0.5, 0.4762], ["N", 0.0, 0.8333, 0.4762], ["N", 1.0, 0.3333, 0.4762], ["Ga", 0.1667, 0.6667, 0.4342], ["Ga", 0.3333, 1.0, 0.4342], ["Ga", 0.1667, 0.1667, 0.4342], ["Ga", 0.3333, 0.5, 0.4342], ["Ga", 0.5, 0.8333, 0.4342], ["Ga", 0.5, 0.3333, 0.4342], ["Ga", 0.6667, 0.6667, 0.4342], ["Ga", 0.8333, 1.0, 0.4342], ["Ga", 0.6667, 0.1667, 0.4342], ["Ga", 0.8333, 0.5, 0.4342], ["Ga", 0.0, 0.8333, 0.4342], ["Ga", 1.0, 0.3333, 0.4342], ["N", 0.0, 0.5, 0.4205], ["N", 0.1667, 0.8333, 0.4205], ["N", 0.0, 0.0, 0.4205], ["N", 0.1667, 0.3333, 0.4205], ["N", 0.3333, 0.6667, 0.4205], ["N", 0.3333, 0.1667, 0.4205], ["N", 0.5, 0.5, 0.4205], ["N", 0.6667, 0.8333, 0.4205], ["N", 0.5, 0.0, 0.4205], ["N", 0.6667, 0.3333, 0.4205], ["N", 0.8333, 0.6667, 0.4205], ["N", 0.8333, 0.1667, 0.4205], ["Ga", 0.0, 0.5, 0.3786], ["Ga", 0.1667, 0.8333, 0.3786], ["Ga", 0.0, 0.0, 0.3786], ["Ga", 0.1667, 0.3333, 0.3786], ["Ga", 0.3333, 0.6667, 0.3786], ["Ga", 0.3333, 0.1667, 0.3786], ["Ga", 0.5, 0.5, 0.3786], ["Ga", 0.6667, 0.8333, 0.3786], ["Ga", 0.5, 0.0, 0.3786], ["Ga", 0.6667, 0.3333, 0.3786], ["Ga", 0.8333, 0.6667, 0.3786], ["Ga", 0.8333, 0.1667, 0.3786], ["N", 0.1667, 0.6667, 0.3649], ["N", 0.3333, 1.0, 0.3649], ["N", 0.1667, 0.1667, 0.3649], ["N", 0.3333, 0.5, 0.3649], ["N", 0.5, 0.8333, 0.3649], ["N", 0.5, 0.3333, 0.3649], ["N", 0.6667, 0.6667, 0.3649], ["N", 0.8333, 1.0, 0.3649], ["N", 0.6667, 0.1667, 0.3649], ["N", 0.8333, 0.5, 0.3649], ["N", 0.0, 0.8333, 0.3649], ["N", 1.0, 0.3333, 0.3649], ["H", 0.3333, 1.0, 0.343], ["H", 0.1667, 0.1667, 0.343], ["H", 0.3333, 0.5, 0.343], ["H", 0.5, 0.8333, 0.343], ["H", 0.6667, 0.6667, 0.343], ["H", 0.6667, 0.1667, 0.343], ["H", 0.8333, 0.5, 0.343], ["H", 0.0, 0.8333, 0.343], ["H", 1.0, 0.3333, 0.343], ["Ga", 0.9927, 0.4895, 0.998], ["Ga", 0.1677, 0.8359, 0.001], ["Ga", 0.0059, 0.003, 0.9977], ["Ga", 0.1729, 0.3348, 0.9993], ["Ga", 0.3286, 0.6666, 0.0002], ["Ga", 0.3367, 0.1679, 0.0026], ["Ga", 0.5036, 0.4993, 0.9991], ["Ga", 0.6677, 0.8345, 0.0077], ["Ga", 0.5051, 0.0057, 0.001], ["Ga", 0.669, 0.334, 0.0002], ["Ga", 0.845, 0.6675, 0.9986], ["Ga", 0.8308, 0.1627, 0.9986], ["N", 0.1595, 0.6617, 0.0131], ["N", 0.3367, 0.9998, 0.015], ["N", 0.1688, 0.1676, 0.0142], ["N", 0.3398, 0.5054, 0.0132], ["N", 0.499, 0.8331, 0.0142], ["N", 0.5052, 0.3371, 0.0146], ["N", 0.6723, 0.6674, 0.0124], ["N", 0.8371, 0.9998, 0.014], ["N", 0.6699, 0.1695, 0.0142], ["N", 0.8341, 0.4982, 0.0139], ["N", 0.0034, 0.8376, 0.014], ["N", 0.0011, 0.3292, 0.0129], ["Ga", 0.1643, 0.6653, 0.0551], ["Ga", 0.3334, 0.9998, 0.0561], ["Ga", 0.1663, 0.1667, 0.0554], ["Ga", 0.334, 0.5003, 0.0551], ["Ga", 0.4979, 0.8332, 0.0565], ["Ga", 0.5012, 0.3339, 0.0559], ["Ga", 0.6677, 0.6645, 0.0557], ["Ga", 0.8366, 0.0026, 0.056], ["Ga", 0.6676, 0.1677, 0.0556], ["Ga", 0.8339, 0.4996, 0.0553], ["Ga", 0.0005, 0.8345, 0.0553], ["Ga", 0.0003, 0.3332, 0.0547], ["N", 0.0, 0.5, 0.0694], ["N", 0.1667, 0.8333, 0.0694], ["N", 0.0, 0.0, 0.0694], ["N", 0.1667, 0.3333, 0.0694], ["N", 0.3333, 0.6667, 0.0694], ["N", 0.3333, 0.1667, 0.0694], ["N", 0.5, 0.5, 0.0694], ["N", 0.6667, 0.8333, 0.0694], ["N", 0.5, 0.0, 0.0694], ["N", 0.6667, 0.3333, 0.0694], ["N", 0.8333, 0.6667, 0.0694], ["N", 0.8333, 0.1667, 0.0694], ["Ga", 0.0, 0.5, 0.1113], ["Ga", 0.1667, 0.8333, 0.1113], ["Ga", 0.0, 0.0, 0.1113], ["Ga", 0.1667, 0.3333, 0.1113], ["Ga", 0.3333, 0.6667, 0.1113], ["Ga", 0.3333, 0.1667, 0.1113], ["Ga", 0.5, 0.5, 0.1113], ["Ga", 0.6667, 0.8333, 0.1113], ["Ga", 0.5, 0.0, 0.1113], ["Ga", 0.6667, 0.3333, 0.1113], ["Ga", 0.8333, 0.6667, 0.1113], ["Ga", 0.8333, 0.1667, 0.1113], ["N", 0.1667, 0.6667, 0.125], ["N", 0.3333, 1.0, 0.125], ["N", 0.1667, 0.1667, 0.125], ["N", 0.3333, 0.5, 0.125], ["N", 0.5, 0.8333, 0.125], ["N", 0.5, 0.3333, 0.125], ["N", 0.6667, 0.6667, 0.125], ["N", 0.8333, 1.0, 0.125], ["N", 0.6667, 0.1667, 0.125], ["N", 0.8333, 0.5, 0.125], ["N", 0.0, 0.8333, 0.125], ["N", 1.0, 0.3333, 0.125], ["Ga", 0.1667, 0.6667, 0.1669], ["Ga", 0.3333, 1.0, 0.1669], ["Ga", 0.1667, 0.1667, 0.1669], ["Ga", 0.3333, 0.5, 0.1669], ["Ga", 0.5, 0.8333, 0.1669], ["Ga", 0.5, 0.3333, 0.1669], ["Ga", 0.6667, 0.6667, 0.1669], ["Ga", 0.8333, 1.0, 0.1669], ["Ga", 0.6667, 0.1667, 0.1669], ["Ga", 0.8333, 0.5, 0.1669], ["Ga", 0.0, 0.8333, 0.1669], ["Ga", 1.0, 0.3333, 0.1669], ["N", 0.0, 0.5, 0.1807], ["N", 0.1667, 0.8333, 0.1807], ["N", 0.0, 0.0, 0.1807], ["N", 0.1667, 0.3333, 0.1807], ["N", 0.3333, 0.6667, 0.1807], ["N", 0.3333, 0.1667, 0.1807], ["N", 0.5, 0.5, 0.1807], ["N", 0.6667, 0.8333, 0.1807], ["N", 0.5, 0.0, 0.1807], ["N", 0.6667, 0.3333, 0.1807], ["N", 0.8333, 0.6667, 0.1807], ["N", 0.8333, 0.1667, 0.1807], ["Ga", 0.0, 0.5, 0.2226], ["Ga", 0.1667, 0.8333, 0.2226], ["Ga", 0.0, 0.0, 0.2226], ["Ga", 0.1667, 0.3333, 0.2226], ["Ga", 0.3333, 0.6667, 0.2226], ["Ga", 0.3333, 0.1667, 0.2226], ["Ga", 0.5, 0.5, 0.2226], ["Ga", 0.6667, 0.8333, 0.2226], ["Ga", 0.5, 0.0, 0.2226], ["Ga", 0.6667, 0.3333, 0.2226], ["Ga", 0.8333, 0.6667, 0.2226], ["Ga", 0.8333, 0.1667, 0.2226], ["N", 0.1667, 0.6667, 0.2363], ["N", 0.3333, 1.0, 0.2363], ["N", 0.1667, 0.1667, 0.2363], ["N", 0.3333, 0.5, 0.2363], ["N", 0.5, 0.8333, 0.2363], ["N", 0.5, 0.3333, 0.2363], ["N", 0.6667, 0.6667, 0.2363], ["N", 0.8333, 1.0, 0.2363], ["N", 0.6667, 0.1667, 0.2363], ["N", 0.8333, 0.5, 0.2363], ["N", 0.0, 0.8333, 0.2363], ["N", 1.0, 0.3333, 0.2363], ["H", 0.3333, 1.0, 0.2582], ["H", 0.1667, 0.1667, 0.2582], ["H", 0.3333, 0.5, 0.2582], ["H", 0.5, 0.8333, 0.2582], ["H", 0.6667, 0.6667, 0.2582], ["H", 0.6667, 0.1667, 0.2582], ["H", 0.8333, 0.5, 0.2582], ["H", 0.0, 0.8333, 0.2582], ["H", 1.0, 0.3333, 0.2582], ["O", 0.5423, 0.5879, 0.7642], ["La", 0.3523, 0.5869, 0.7941], ["O", 0.9773, 0.0002, 0.6427], ["La", 0.6803, 0.0758, 0.6728], ["O", 0.4193, 0.5303, 0.6996], ["La", 0.0869, 0.1563, 0.7383], ["O", 0.197, 0.3515, 0.961], ["O", 0.1083, 0.7891, 0.846], ["O", 0.7574, 0.7439, 0.8845], ["O", 0.6597, 0.3308, 0.9597], ["O", 0.8844, 0.904, 0.7112], ["O", 0.3063, 0.9274, 0.6902], ["La", 0.5241, 0.1147, 0.7891], ["O", 0.868, 0.8549, 0.8302], ["O", 0.3259, 0.2125, 0.71], ["O", 0.1831, 0.1012, 0.8368], ["La", 0.7049, 0.6122, 0.8004], ["La", 0.7933, 0.7863, 0.6692], ["O", 0.1379, 0.5916, 0.7857], ["O", 0.5806, 0.2041, 0.6939], ["O", 0.36, 0.1809, 0.9642], ["La", 0.8875, 0.4116, 0.7804], ["O", 0.8832, 0.4117, 0.6809], ["O", 0.937, 0.6459, 0.8016], ["O", 0.6506, 0.3795, 0.7729], ["La", 0.9774, 0.0008, 0.8722], ["O", 0.5646, 0.7691, 0.9215], ["O", 0.9593, 0.4506, 0.9587], ["Ga", 0.0985, 0.6447, 0.8219], ["O", 0.4231, 0.0424, 0.7451], ["O", 0.2739, 0.6627, 0.8396], ["O", 0.6522, 0.4999, 0.6941], ["O", 0.6337, 0.3433, 0.6416], ["La", 0.6385, 0.8209, 0.7436], ["Ga", 0.9509, 0.8191, 0.7356], ["La", 0.4091, 0.3508, 0.6655], ["O", 0.0238, 0.8451, 0.9061], ["O", 0.511, 0.9963, 0.962], ["La", 0.5161, 0.4112, 0.7372], ["O", 0.3352, 0.8844, 0.9091], ["Ga", 0.7066, 0.3856, 0.6779], ["La", 0.8017, 0.7941, 0.9322], ["O", 0.3754, 0.7001, 0.7447], ["O", 0.8058, 0.1299, 0.9608], ["O", 0.7515, 0.2159, 0.8104], ["O", 0.8613, 0.1836, 0.6392], ["La", 0.0664, 0.9091, 0.8024], ["O", 0.8298, 0.7901, 0.7656], ["La", 0.2076, 0.051, 0.9283], ["La", 0.1441, 0.4379, 0.8634], ["La", 0.0656, 0.6622, 0.6732], ["O", 0.1536, 0.1926, 0.8987], ["O", 0.6125, 0.8751, 0.6964], ["La", 0.7641, 0.9979, 0.8146], ["O", 0.4984, 0.5527, 0.6393], ["O", 0.0174, 0.112, 0.7872], ["O", 0.1386, 0.4963, 0.9098], ["Ga", 0.5026, 0.3291, 0.9449], ["O", 0.9359, 0.3117, 0.7422], ["O", 0.0121, 0.0115, 0.9587], ["O", 0.4864, 0.1505, 0.8431], ["O", 0.3838, 0.5039, 0.8803], ["Ga", 0.4007, 0.0955, 0.7103], ["O", 0.2659, 0.3835, 0.823], ["O", 0.6544, 0.4594, 0.8462], ["O", 0.1835, 0.3142, 0.6407], ["O", 0.3131, 0.6846, 0.961], ["La", 0.0622, 0.6612, 0.9285], ["O", 0.604, 0.9669, 0.8608], ["Ga", 0.1149, 0.208, 0.819], ["O", 0.2575, 0.3844, 0.7499], ["O", 0.8798, 0.6735, 0.9608], ["Ga", 0.8024, 0.3797, 0.9337], ["Ga", 0.9867, 0.3675, 0.7059], ["O", 0.4573, 0.2718, 0.9083], ["La", 0.874, 0.6453, 0.8643], ["O", 0.1645, 0.8393, 0.638], ["Ga", 0.3245, 0.9822, 0.6526], ["La", 0.559, 0.7274, 0.8671], ["La", 0.4027, 0.307, 0.8617], ["Ga", 0.3523, 0.858, 0.9473], ["O", 0.0109, 0.7087, 0.7185], ["O", 0.6291, 0.9685, 0.7759], ["O", 0.9647, 0.4795, 0.8427], ["La", 0.7263, 0.2789, 0.8564], ["O", 0.1198, 0.9585, 0.7512], ["O", 0.9934, 0.2091, 0.6926], ["O", 0.3285, 0.1405, 0.6397], ["O", 0.158, 0.536, 0.7027], ["La", 0.4363, 0.6982, 0.6666], ["Ga", 0.0153, 0.177, 0.6548], ["La", 0.3592, 0.5384, 0.9299], ["O", 0.4848, 0.9814, 0.6405], ["O", 0.6615, 0.8524, 0.6409], ["La", 0.6421, 0.0127, 0.9188], ["O", 0.5203, 0.4953, 0.9593], ["O", 0.7915, 0.2518, 0.9069], ["La", 0.2374, 0.8076, 0.751], ["O", 0.8474, 0.0139, 0.9095], ["O", 0.8719, 0.6629, 0.6425], ["O", 0.1933, 0.8572, 0.9616], ["O", 0.3008, 0.908, 0.7984], ["Ga", 0.2931, 0.5291, 0.7258], ["O", 0.8442, 0.5208, 0.9073], ["La", 0.3519, 0.9098, 0.8543], ["O", 0.5729, 0.721, 0.8173], ["O", 0.9746, 0.1902, 0.8445], ["O", 0.2498, 0.637, 0.6382], ["La", 0.0026, 0.2376, 0.9318]]}, "definitions": "The barrier for holes is the channel's valence edge less the insulator's, and that for electrons is the insulator's conduction edge less the channel's. By our own rule, the glass's valence edge passes over one filled level for every 20 anions, which in oxides usually puts it 0.2 to 0.7 eV under the highest, and with nitrogen can put it further. Its conduction edge passes over up to as many empty levels that are spread over fewer than ten atoms.", "run_times": ["r²SCAN and HSE06 on the channel's crystal (4 atoms): 11 s on 16 vCPUs (Intel Xeon).", "melt, quench and vibrations of the glass with PET-MAD, 6 runs (100 atoms): 1,603 to 2,159 s each on 4 vCPUs (AMD EPYC).", "r²SCAN relaxation of the glass in the DFT code, 6 runs (100 atoms): 119 to 457 s each on 16 vCPUs (AMD EPYC, Intel Xeon).", "levels of the glass in the DFT code, once with HSE06 and twice with dielectric-dependent PBE0, 6 runs (100 atoms): 349 to 1,596 s each on 16 vCPUs (AMD EPYC, Intel Xeon).", "melt and quench of the insulator on the channel with PET-MAD, 10 runs (277 atoms): 1,409 to 2,857 s each on 16 vCPUs (AMD EPYC).", "r²SCAN relaxation of the stack in the DFT code, 10 runs (367 atoms): 384 to 1,024 s each on 16 vCPUs (AMD EPYC, Intel Xeon)."]}